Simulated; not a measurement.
{"formula": "HfCuB", "space_group": "Cmcm", "property": "relaxed structure and formation energy", "method": {"name": "r²SCAN", "program": "dft", "known_error": "On alloys and other crystals with few anions or none in our tests, it missed measured formation enthalpies by 0.05 eV per atom and volumes by 1.5% on average. Its competing phases and elements may have used any of our builds. Put on one zero, their energies agreed within 0.13 meV per atom in nine of ten, but about one magnetic run in fifty ended in another state."}, "notes": ["A learned potential took the relaxation's first steps, and DFT finished it. No distortion of lower symmetry was looked for, except any that an order of spins or orbitals brings, so the crystal may be unstable against one.", "The values with spin–orbit coupling rest on a further run, with no atom moved. All the others leave it out.", "The hull is built from a list of measured and predicted phases of these elements, in the same method. Most of those were relaxed by a learned potential and then loosely by DFT, which in a few left the potential's cell as it was.", "In our tests the cohesive energies of 22 transition metals missed by 0.4 eV per atom on average, and a compound carries its elements' errors in proportion.", "The states at the Fermi level are averaged over about 0.1 eV.", "The formation energy is relative to hcp Hf, fcc Cu and α-rhombohedral B.", "Our list of phases has no other structure of this formula, so none was compared."], "structure": {"cell": {"a": 3.441, "b": 13.787, "c": 3.13}, "sites": [["Hf", "4c", 0, 0.0962, 0.25], ["Cu", "4c", 0, 0.2927, 0.25], ["B", "4c", 0, 0.4676, 0.25]], "relaxed_in": "r²SCAN", "before_relaxation": {"source": "a calculated one from the Alexandria database", "space_group": "Cmcm", "cell": {"a": 3.458, "b": 13.899, "c": 3.145}, "sites": [["Hf", "4c", 0, 0.0955, 0.25], ["Cu", "4c", 0, 0.2932, 0.25], ["B", "4c", 0, 0.4682, 0.25]]}}, "values": {"formation_energy_eV_per_atom": -0.604, "energy_above_hull_meV_per_atom": 22, "cohesive_energy_eV_per_atom": 6.09, "band_gap_eV": 0.0, "states_at_fermi_level_per_eV_per_atom": 0.23, "unenhanced_sommerfeld_coefficient_mJ_per_K2_per_mol_of_atoms": 0.55, "density_g_per_cm3": 11.31, "volume_Å3_per_atom": 12.37, "magnetic_order": "none", "formation_energy_with_spin_orbit_eV_per_atom": -0.605, "band_gap_with_spin_orbit_eV": 0.0, "states_at_fermi_level_with_spin_orbit_per_eV_per_atom": 0.23, "dimensions_of_bonding": 3, "is_polar": false, "nearest_neighbours_Å": {"B–B": 1.8, "Cu–B": 2.41, "Hf–B": 2.47}, "neighbours": {"Hf": "6 B (2 at 2.47 and 4 at 2.49 Å), 5 Cu (1 at 2.71 and 4 at 2.78 Å) and 6 Hf (2 at 3.08, 2 at 3.13 and 2 at 3.44 Å)", "Cu": "1 B at 2.41 Å, 6 Cu (4 at 2.61 and 2 at 3.13 Å) and 5 Hf (1 at 2.71 and 4 at 2.78 Å)", "B": "2 B at 1.80 Å (121° apart), 1 Cu at 2.41 Å and 6 Hf (2 at 2.47 and 4 at 2.49 Å)"}, "lowest_mixture_of_other_formulas": [{"formula": "HfB2", "space_group": "P6/mmm", "share_of_atoms": 0.5, "formation_energy_eV_per_atom": -1.07, "structure_is_from": "the Materials Project"}, {"formula": "Hf7Cu10", "space_group": "Cmce", "share_of_atoms": 0.293, "formation_energy_eV_per_atom": -0.19, "structure_is_from": "the Materials Project"}, {"formula": "Hf2Cu7", "space_group": "C2/m", "share_of_atoms": 0.207, "formation_energy_eV_per_atom": -0.168, "structure_is_by_analogy": true}], "energy_above_that_mixture_meV_per_atom": 22}, "notes_on_the_results": {"notes": ["The relaxed crystal is itself among the listed phases, one from Alexandria.", "No lower state came from starting with parallel spins.", "Its electrons could fill whole bands, but these overlap the next by at least 1.47 eV."]}, "run_times": {"relaxation_and_ground_state": ["The learned potential PET-MAD, first guess at the structure, which DFT may not use (6 atoms): 15 s on 4 vCPUs (AMD EPYC).", "r²SCAN single point, 5 runs (6 atoms): from 7 s (432 k-points, light settings) to 15 s (1,152 k-points) on 4 vCPUs (AMD EPYC), summing to 58 s.", "r²SCAN relaxation (6 atoms, 512 k-points, 6 steps): 18 s on 4 vCPUs (AMD EPYC).", "r²SCAN relaxation (6 atoms, 1,152 k-points, 4 steps): 10 s on 16 vCPUs (AMD EPYC).", "r²SCAN single point with band energies (6 atoms, 576 k-points, bands at 467 k-points): 10 s on 16 vCPUs (AMD EPYC).", "r²SCAN single point with density of states (6 atoms, 324 k-points, 2,592-point k-mesh for the density of states): 15 s on 4 vCPUs (AMD EPYC).", "r²SCAN+SOC single point with density of states (6 atoms, 324 k-points, 2,592-point k-mesh for the density of states): 21 s on 16 vCPUs (AMD EPYC).", "Together these used 18 vCPU-minutes."]}}